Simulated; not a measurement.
{"formula": "NaCa2InCl8", "space_group": "P2/m", "property": "Bader charges", "method": {"name": "r²SCAN+rVV10, with Bader's analysis of the density", "program": "our DFT code", "known_error": "In our tests on over 100 crystals, our DFT code's and VASP's mean charges of an element differed by 0.01 e in the median, and by about 0.3 e at most, in perchlorates, where our DFT code's match a calculation with all the electrons."}, "notes": ["Sites are numbered by element in the order of the structure's list, and are given only where an element's atoms differ by 0.05 e or more.", "A Bader charge is not an oxidation state: in a salt it's usually smaller, and in an alloy it also counts how the atoms share the space.", "Our own script averages the atoms' charges, and gives any maximum of the density on a bond between two like atoms of a non-metal or metalloid to those atoms.", "The remaining notes are on the crystal's structure and ground state.", "The gap of a halide in r²SCAN+rVV10 is typically 25 to 35% too narrow, by our tests."], "structure": {"cell": {"a": 6.046, "b": 8.134, "c": 6.36, "beta": 90.18}, "sites": [["Na", "1a", 0, 0, 0], ["Ca", "2l", 0.5, 0.2464, 0.5], ["In", "1b", 0, 0.5, 0], ["Cl", "2m", 0.2644, 0, 0.3384], ["Cl", "2n", 0.2477, 0.5, 0.3335], ["Cl", "4o", 0.2325, 0.2745, 0.8479]], "relaxed_in": "r²SCAN+rVV10", "starting_structure": "a calculated one from the Alexandria database"}, "values": {"mean_charges_e": {"Na": 0.89, "Ca": 1.61, "In": 1.78, "Cl": -0.73}, "charges_of_unlike_sites_e": {"Cl1": -0.8, "Cl2": -0.73, "Cl3": -0.7}, "mean_basin_volumes_Å3": {"Na": 9.2, "Ca": 13.2, "In": 13.7, "Cl": 32.8}}, "ground_state": {"method": "r²SCAN+rVV10", "program": "our DFT code", "energy_above_hull_meV_per_atom": 26, "magnetic_order": "none"}, "run_times": {"this_property": ["Our DFT code, r²SCAN+rVV10 single point with Bader charges (12 atoms, 120 k-points): 14 s on 16 vCPUs (Intel Xeon)."]}}